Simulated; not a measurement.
{"formula": "Ba2MnScS5", "space_group": "Cmc2_1", "property": "relaxed structure and formation energy", "method": {"name": "r²SCAN+rVV10", "program": "dft", "known_error": "On compounds with a large volume per atom in our tests, it missed measured formation enthalpies by 0.06 eV per atom and volumes by 1.7% on average. Its competing phases and elements may have used one too. Put on one zero, their energies agreed within 0.13 meV per atom in nine of ten, but about one magnetic run in fifty ended in another state."}, "notes": ["A learned potential took the relaxation's first steps, and DFT finished it. No distortion of lower symmetry was looked for, except any that an order of spins or orbitals brings, so the crystal may be unstable against one.", "The hull is built from a list of measured and predicted phases of these elements, in the same method. Most of those were relaxed by a learned potential and then loosely by DFT, which in a few left the potential's cell as it was.", "In our tests the cohesive energies of 22 transition metals missed by 0.4 eV per atom on average, and a compound carries its elements' errors in proportion.", "A label such as Ba1 counts that element's sites, in the structure's order.", "Our list of phases has no other structure of this formula, so none was compared.", "Its gap is called direct or indirect in the zone of the magnetic cell, which is twice as large as the crystal's primitive cell and folds its bands.", "Without a U, the gap in r²SCAN+rVV10 of a compound with moments on an open d shell can be several times too narrow.", "r²SCAN+rVV10 can choose the wrong magnetic order, or give one to a crystal that really has none."], "values": {"formation_energy_eV_per_atom": -1.957, "energy_above_hull_meV_per_atom": 63, "cohesive_energy_eV_per_atom": 5.01, "band_gap_eV": 0.31, "gap_is_direct": false, "least_direct_gap_eV": 0.38, "density_g_per_cm3": 4.0, "volume_Å3_per_atom": 24.65, "magnetic_order": "antiferromagnetic", "kind_of_order_is_decided_in_this_method": true, "net_moment_μB_per_formula_unit": 0.0, "dimensions_of_bonding": 3, "is_polar": true, "nearest_neighbours_Å": {"Mn–S": 2.21, "Sc–S": 2.43, "Ba–S": 3.09}, "neighbours": {"Ba1": "8 S at 3.09 to 3.56 Å", "Ba2": "8 S (7 at 3.11 to 3.29 and 1 at 3.75 Å) [1 more S at 4.14 Å]", "Mn": "4 S (1 at 2.21, 2 at 2.30 and 1 at 2.36 Å) and 2 Sc at 3.34 Å [MnS₄ tetrahedron, angles 97 to 125°]", "Sc": "6 S at 2.43 to 2.83 Å and 2 Mn at 3.34 Å [ScS₆ octahedron, uneven bonds, angles 79 to 103°]", "S1": "2 Mn at 2.30 Å (125° apart), 1 Sc at 2.83 Å and 2 Ba at 3.56 and 3.75 Å", "S2": "2 Sc at 2.61 Å (103° apart) and 3 Ba (2 at 3.20 and 1 at 3.23 Å)", "S3": "1 Mn at 2.36 Å, 2 Sc at 2.72 Å and 3 Ba at 3.29 Å", "S4": "1 Sc at 2.43 Å and 4 Ba (2 at 3.09 and 2 at 3.11 Å)", "S5": "1 Mn at 2.21 Å and 4 Ba (2 at 3.12 and 2 at 3.17 Å)"}, "shortest_distances_of_other_pairs_Å": {"Ba–Mn": 3.9}, "lowest_mixture_of_other_formulas": [{"formula": "Ba3Sc2S6", "space_group": "R-3c", "share_of_atoms": 0.306, "formation_energy_eV_per_atom": -2.413, "structure_is_from": "our own calculations"}, {"formula": "BaMnS3", "space_group": "Pnma", "share_of_atoms": 0.278, "formation_energy_eV_per_atom": -1.518, "structure_is_from": "OQMD"}, {"formula": "BaMnS2", "space_group": "Pnma", "share_of_atoms": 0.222, "formation_energy_eV_per_atom": -1.825, "structure_is_from": "the Materials Project"}, {"formula": "BaSc2S4", "space_group": "Pnma", "share_of_atoms": 0.194, "formation_energy_eV_per_atom": -2.345, "structure_is_by_analogy": true}], "energy_above_that_mixture_meV_per_atom": 63}, "structure": {"cell": {"a": 4.081, "b": 17.463, "c": 12.451}, "sites": [["Ba", "4a", 0, 0.1255, 0], ["Ba", "4a", 0, 0.1276, 0.3622], ["Mn", "4a", 0, 0.4394, 0.2486], ["Sc", "4a", 0, 0.2004, 0.6684], ["S", "4a", 0, 0.0382, 0.6701], ["S", "4a", 0, 0.3085, 0.0388], ["S", "4a", 0, 0.3123, 0.3121], ["S", "4a", 0, 0.3396, 0.6799], ["S", "4a", 0, 0.4964, 0.4075]], "relaxed_in": "r²SCAN+rVV10", "before_relaxation": {"source": "a calculated one from the Alexandria database", "space_group": "Cmc2_1", "cell": {"a": 4.05, "b": 17.912, "c": 12.754}, "sites": [["Ba", "4a", 0, 0.1254, 0], ["Ba", "4a", 0, 0.1281, 0.3644], ["Mn", "4a", 0, 0.437, 0.2561], ["Sc", "4a", 0, 0.203, 0.664], ["S", "4a", 0, 0.049, 0.6718], ["S", "4a", 0, 0.3014, 0.0343], ["S", "4a", 0, 0.3124, 0.3062], ["S", "4a", 0, 0.3403, 0.681], ["S", "4a", 0, 0.4964, 0.41]]}}, "notes_on_the_results": {"notes": ["Through its 8 S, Ba1 shares faces with 3 Ba, edges with 3 Ba, 2 Mn and 3 Sc, and corners with 4 Ba, 2 Mn and 3 Sc. Through its 8 S, Ba2 shares faces with 3 Ba, edges with 3 Ba, 2 Mn and 3 Sc, and corners with 4 Ba, 1 Mn and 3 Sc. Through its 4 S, Mn shares edges with 4 Ba and 2 Sc, and corners with 3 Ba and 2 Mn (Mn–S–Mn 125°). Through its 6 S, Sc shares edges with 6 Ba, 2 Mn and 2 Sc, and corners with 6 Ba.", "The formation energy is relative to bcc Ba, antiferromagnetic δ-Mn (lower in r²SCAN+rVV10 than its usual form), hcp Sc (ferromagnetic in r²SCAN+rVV10, unlike the real metal; the moments lower that metal by about 40 meV per Sc atom) and orthorhombic S₈."]}, "run_times": {"relaxation_and_ground_state": ["The learned potential PET-OMat, first guess at the structure, which DFT may not use (18 atoms): 8 s on 4 vCPUs (Intel Xeon).", "r²SCAN+rVV10 single point (18 atoms, 24 k-points, spin-polarised): 37 s on 4 vCPUs (AMD EPYC).", "r²SCAN+rVV10 single point, 25 runs (spin-polarised): from 21 s (18 atoms, 144 k-points, light settings) to 2.9 min (72 atoms, 40 k-points, light settings) on 16 vCPUs (AMD EPYC), summing to 26 min.", "r²SCAN+rVV10 relaxation, 3 runs (spin-polarised, 7 steps): from 47 s (36 atoms, 24 k-points) to 7.8 min (72 atoms, 40 k-points) on 16 vCPUs (AMD EPYC), summing to 9.4 min.", "r²SCAN+rVV10 single point with band energies, 3 runs (36 atoms, 96 k-points, spin-polarised): from 92 s (bands at 20 k-points) to 3.8 min (bands at 81 k-points) on 16 vCPUs (AMD EPYC), summing to 8.1 min.", "Together these used 12 vCPU-hours."]}}